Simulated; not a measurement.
{"subject": "A step of wet etching: the Si–H bond of SiH–H on an edge of a ten-atom cage cut from silicon and capped with H, as on a (100) face, attacked in water by H₂O₂ with F⁻, as an oxidant, with 3 further water molecules", "context": "The cluster is a free molecule that stands for one site of silicon, with no lattice to hold it. The etchant is met in buffered HF with H₂O₂. Clusters and etchants are crossed systematically, so this needn't be a workable etch, and one step's rate isn't a film's etch rate.", "cluster_smiles": "[SiH2]1[SiH]2[SiH2][SiH]3[SiH2][SiH]1[SiH2][SiH]([SiH2]2)[SiH:1]3[H:2]", "etchant_smiles": "[OH:3][OH:4].[F-]", "numbered_atoms": "1 is the centre, 2 leaves it, and 3 or an atom like it attacks, and parts from 4. Protons on N, O, S and halogens are free to move, so the names are of the starting forms.", "total_charge": -1, "method": {"search": "A learned potential (OrbMol-v2), with a correction for the solvent that we fitted to DFT, searched at random for the complexes, intermediates and saddles, with protons passing directly or by way of the other molecules. It kept only paths on which the named etchant breaks the named bond, though a water may bind the centre too, and which leave the cluster's other bonds whole. So an attack by another of the molecules, on another bond or on a capping group may be faster. Most of that search ran on a quicker network that we taught to copy the potential, which then refined the lowest. All structures are closed shells, so no path by way of radicals, or of the solid's own electrons and holes, was searched.", "structures_and_vibrations": "B3LYP-D4 in PySCF, in a C-PCM continuum of water with SMD's radii (but at least 2 Å for metals), then converged the lowest candidates, followed each saddle downhill to both its ends by relaxations in short steps, and gave the vibrations, by differences of its forces. Its basis is def2-SVP on H to F, and def2-TZVP on heavier atoms without the main groups' f functions, with diffuse functions on N, chalcogens and halogens. Every structure, vibration and energy here is from DFT or beyond. ", "energies": "Final energies are single points by PySCF, in the def2-TZVPD basis with density fitting, in SMD's continuum of water at 25 °C, with SMD18's radii for Br and I and at least 2 Å for each metal. Elements past Kr have def2's scalar-relativistic core potentials, and there is no other relativity, no spin–orbit coupling and no counterpoise correction. The second continuum is C-PCM, with 1.2 times the van der Waals radii (1.32 Å for H, and at least 2.4 Å for metals) and no surface tensions. The values in a vacuum are on the same structures. There most ions with two or more negative charges don't bind their last electrons, which only the basis holds in. CCSD(T) is a composite estimate of its basis limit in a vacuum, with ωB97M-V's solvation energy added: Hartree–Fock in quadruple zeta, MP2's correlation extrapolated from triple and quadruple zeta (both by PySCF), and Psi4's DLPNO-CCSD(T) less its local MP2 in triple zeta, with its normal cut-offs, but for a tight one on pairs and looser ones on triples. The bases are jun-cc-pV(n+d)Z for H, B to F and Al to Cl, cc-pwCVnZ for the d block, and aug-cc-pwCVnZ less its highest diffuse shell for the heavier p block, with core potentials from Cu on. The d block's outer cores and the heavier p block's d shells are correlated, and other cores are frozen. On 14 small reactions of ours, the local approximation was 0.014 eV (0.6% of their mean size) from canonical CCSD(T) on average, and at most 0.04 eV (3%), and bound every complex a little too weakly.", "charges_and_bond_orders": "Charges, Wiberg's bond orders (both in intrinsic atomic orbitals) and frontier levels are ωB97M-V's in SMD. Atoms are numbered by their lines in that point's own structure, and angles are in degrees.", "free_energies": "A free energy adds to each method's energy the zero-point and thermal terms of a rigid rotor and harmonic oscillator, with Grimme's free-rotor entropy for soft modes, at 1 mol/L. Each state is the lowest arrangement that was found for it, with no symmetry number or entropy of conformers, so values are for one bond. Changes of conformer and of hydrogen bonds, the moves of protons away from an intermediate's centre or within the reactants' and products' complexes, and a metal's uptake of water are all taken to be fast.", "barriers_and_rates": "The barrier is the largest rise in free energy along the path, from the separate reactants, their complex, or any intermediate that is reached before that rise's top. B3LYP-D4, with estimated thermal terms, judges which minima off the path are so reached. But where such a minimum seemed deep enough to raise the barrier, and its way in lay within about 30 kJ/mol of that top, ωB97M-V at 25 °C settles it for all methods. Every method's barrier is along the path that is lowest by ωB97M-V, which needn't be its own lowest. Rates are Eyring's, with no tunnelling or recrossing. The continuum is that of pure water at 25 °C at every temperature, which is a rough stand-in for a hot or concentrated bath, and its own entropy is counted in the energy. Bringing molecules together costs a gas's entropy here, so a barrier from the separate reactants probably grows too fast with temperature, by roughly 15 kJ/mol in 100 K, and these rates give no reliable activation energy."}, "known_errors": "These calculations missed their check against measurements, in every method. On 31 measured rates of molecules in water, ωB97M-V's barriers are 13 kJ/mol (17%) off on average, which is over a hundredfold in rate. It orders 49 of 53 clearly different pairs of molecules' rates rightly, but its differences are about as far off as the measured ones are large. Against 19 etch rates of Si, Ge and their compounds, each taken as one site's barrier, it's 27 kJ/mol (30%) off, and orders only 16 of 21 clear pairs rightly, so it doesn't predict selectivities. Its 22 activation energies are 30 kJ/mol (51%) too low on average. No molecule tested an oxidation, fluoride's attack on Si, or any bond of Si or Ge but Si–O, and nothing tested HfO₂, ZrO₂, a low-k film or any III–V compound but AlN. For Si–Si and Si–H bonds, ωB97M-V's barriers are 4 kJ/mol (5%) off on average against five etch rates of silicon, in baths with no oxidant. In our oxidations by peroxides, ωB97M-V is on average 14 kJ/mol (about 12% of the barrier) above CCSD(T) at 100 highest saddles whose O–O is over 1.7 Å, by up to 49, but on average level with it at 292 shorter ones. So a barrier with a long O–O is probably too high, and its choice between two mechanisms with unlike O–O lengths is unreliable. The products' complex is the lowest oxidised form that was found, which may lie further steps beyond the last saddle. In our own tests, three new searches in place of the one, with an earlier and less thorough way of following them up, moved 102 barriers by 4 kJ/mol (6%) on average, 13 of them by over 10, and by at most 26. Converging and vibrating the structures again in a triple-zeta basis on every atom moved 21 smaller cases' barriers by 1.2 kJ/mol (1.4%) on average, and by at most 4. The forces leave out the grid's response. Adding it, on a finer grid, moved 34 structures' free energies by 0.3 kJ/mol on average (0.4% of a typical barrier), and by at most 3.", "separate_reactants": {"about": "The zero of every level is the cluster alone at 1 mol/L, and the etchant together with its waters at 1 mol/L, each in the continuum. That leaves out the coming together of F⁻ and H₂O₂ from a dilute bath, whose free energy is −6 kJ/mol by ωB97M-V at 1 mol/L, from three waters round each. The etchant's waters are arranged as in a further search, for forms with fewer hydrogen bonds, whose softer vibrations lower the free energy. ", "cluster": {"centre": "Si10", "centre's_charge": 0.24, "centre's_neighbours": [{"atoms": "Si10–H25", "group": "H, which leaves", "length_ang": 1.49, "bond_order": 0.96, "charge": -0.1}, {"atoms": "Si10–Si4", "group": "SiH(Si)(Si)", "length_ang": 2.348, "bond_order": 0.99, "charge": 0.03, "angle_from_the_leaving_atom": 110}, {"atoms": "Si10–Si8", "group": "SiH(Si)(Si)", "length_ang": 2.347, "bond_order": 0.99, "charge": 0.03, "angle_from_the_leaving_atom": 110}, {"atoms": "Si10–H26", "group": "H", "length_ang": 1.49, "bond_order": 0.96, "charge": -0.1, "angle_from_the_leaving_atom": 108}], "highest_filled_eV": -9.508, "lowest_empty_eV": 0.382}, "etchant_with_its_waters": {"molecules": "H₂O₂ + F⁻ + 3 H₂O", "highest_filled_eV": -10.671, "imaginary_modes_counted_as_real_per_cm": ["10i"]}}, "mechanism": "oxidation in several steps", "lowest_path_found": [{"point": "the reactants' complex", "molecules": "Si₁₀H₁₆ + H₂O₂ + F⁻ + 3 H₂O", "free_energy_at_25_C_kJ_per_mol": {"ωB97M-V": 41.6, "PBE0-D3(BJ)": 40.6, "r²SCAN-D4": 37.3, "LC-ωPBE-D3(BJ)": 45.1, "ωB97M-V in C-PCM": 43.4}, "energy_without_thermal_terms_by_ωB97M-V_kJ_per_mol": -32.8, "centre": "Si10", "centre's_charge": 0.24, "centre's_neighbours": [{"atoms": "Si10–H11", "group": "H, which leaves", "length_ang": 1.491, "bond_order": 0.96, "charge": -0.1}, {"atoms": "Si10–Si4", "group": "SiH(Si)(Si)", "length_ang": 2.346, "bond_order": 0.99, "charge": 0.02, "angle_from_the_leaving_atom": 109}, {"atoms": "Si10–Si8", "group": "SiH(Si)(Si)", "length_ang": 2.347, "bond_order": 0.99, "charge": 0.03, "angle_from_the_leaving_atom": 109}, {"atoms": "Si10–H32", "group": "H", "length_ang": 1.485, "bond_order": 0.96, "charge": -0.1, "angle_from_the_leaving_atom": 108}]}, {"point": "saddle 1", "what": "Between the two ends of its descents, Si10–O12 forms, H33 moves from O12 to O17 and H40 moves from O17 to F14.", "unstable_mode_per_cm": "292i", "that_mode_mostly_changes": ["O12–H33", "O17–H40", "F14–H40", "O17–H33"], "free_energy_at_25_C_kJ_per_mol": {"ωB97M-V": 90.9, "PBE0-D3(BJ)": 84.4, "r²SCAN-D4": 75.1, "LC-ωPBE-D3(BJ)": 96.6, "ωB97M-V in C-PCM": 85.2}, "energy_without_thermal_terms_by_ωB97M-V_kJ_per_mol": 27.6, "centre": "Si10", "centre's_charge": 0.4, "centre's_neighbours": [{"atoms": "Si10–H11", "group": "H, which leaves", "length_ang": 1.486, "bond_order": 0.93, "charge": -0.14}, {"atoms": "Si10–Si4", "group": "SiH(Si)(Si)", "length_ang": 2.353, "bond_order": 0.96, "charge": 0.01, "angle_from_the_leaving_atom": 119}, {"atoms": "Si10–Si8", "group": "SiH(Si)(Si)", "length_ang": 2.425, "bond_order": 0.85, "charge": -0.05, "angle_from_the_leaving_atom": 96}, {"atoms": "Si10–O12", "group": "O(O)", "length_ang": 2.226, "bond_order": 0.2, "charge": -0.49, "hydrogen_bonds_accepted": 2, "angle_from_the_leaving_atom": 81}, {"atoms": "Si10–H32", "group": "H", "length_ang": 1.486, "bond_order": 0.93, "charge": -0.14, "angle_from_the_leaving_atom": 116}], "other_changing_bonds": [{"atoms": "O12–H33", "length_ang": 1.387, "bond_order": 0.28}, {"atoms": "F14–H40", "length_ang": 1.149, "bond_order": 0.4}, {"atoms": "O17–H33", "length_ang": 1.084, "bond_order": 0.57}, {"atoms": "O17–H40", "length_ang": 1.198, "bond_order": 0.43}]}, {"point": "intermediate 1", "what": "an adduct", "molecules": "Si₁₀H₁₇O₂⁻ + HF + 3 H₂O", "free_energy_at_25_C_kJ_per_mol": {"ωB97M-V": 87.4, "PBE0-D3(BJ)": 84.8, "r²SCAN-D4": 74.9, "LC-ωPBE-D3(BJ)": 102.5, "ωB97M-V in C-PCM": 76.7}, "energy_without_thermal_terms_by_ωB97M-V_kJ_per_mol": 11.3, "centre": "Si10", "centre's_charge": 0.52, "centre's_neighbours": [{"atoms": "Si10–H11", "group": "H, which leaves", "length_ang": 1.498, "bond_order": 0.88, "charge": -0.16}, {"atoms": "Si10–Si4", "group": "SiH(Si)(Si)", "length_ang": 2.493, "bond_order": 0.76, "charge": -0.1, "angle_from_the_leaving_atom": 90}, {"atoms": "Si10–Si8", "group": "SiH(Si)(Si)", "length_ang": 2.355, "bond_order": 0.94, "charge": -0.0, "angle_from_the_leaving_atom": 119}, {"atoms": "Si10–O13", "group": "O(O)", "length_ang": 1.925, "bond_order": 0.35, "charge": -0.51, "hydrogen_bonds_accepted": 2, "angle_from_the_leaving_atom": 81}, {"atoms": "Si10–H32", "group": "H", "length_ang": 1.494, "bond_order": 0.9, "charge": -0.16, "angle_from_the_leaving_atom": 122}]}, {"point": "saddle 2", "what": "Between the two ends of its descents, H11–O13 forms, Si10–H11 breaks, O12–O13 breaks and H33 moves from F14 to O12.", "unstable_mode_per_cm": "681i", "that_mode_mostly_changes": ["H11–O13", "F14–H33", "O12–H33", "O12–O13"], "free_energy_at_25_C_kJ_per_mol": {"ωB97M-V": 143.4, "PBE0-D3(BJ)": 123.7, "r²SCAN-D4": 88.6, "LC-ωPBE-D3(BJ)": 169.9, "ωB97M-V in C-PCM": 132.9}, "energy_without_thermal_terms_by_ωB97M-V_kJ_per_mol": 74.0, "centre": "Si10", "centre's_charge": 0.58, "centre's_neighbours": [{"atoms": "Si10–H11", "group": "H, which leaves", "length_ang": 1.563, "bond_order": 0.66, "charge": -0.11}, {"atoms": "Si10–Si4", "group": "SiH(Si)(Si)", "length_ang": 2.436, "bond_order": 0.82, "charge": -0.05, "angle_from_the_leaving_atom": 86}, {"atoms": "Si10–Si8", "group": "SiH(Si)(Si)", "length_ang": 2.355, "bond_order": 0.94, "charge": -0.02, "angle_from_the_leaving_atom": 121}, {"atoms": "Si10–O13", "group": "O(O)", "length_ang": 1.811, "bond_order": 0.45, "charge": -0.55, "hydrogen_bonds_accepted": 1, "angle_from_the_leaving_atom": 62}, {"atoms": "Si10–H32", "group": "H", "length_ang": 1.495, "bond_order": 0.9, "charge": -0.16, "angle_from_the_leaving_atom": 124}], "other_changing_bonds": [{"atoms": "H11–O13", "length_ang": 1.758, "bond_order": 0.18}, {"atoms": "O12–O13", "length_ang": 1.677, "bond_order": 0.73}, {"atoms": "O12–H33", "length_ang": 1.147, "bond_order": 0.48}, {"atoms": "F14–H33", "length_ang": 1.208, "bond_order": 0.35}]}, {"point": "the products' complex", "molecules": "Si₁₀H₁₆O + F⁻ + 4 H₂O", "free_energy_at_25_C_kJ_per_mol": {"ωB97M-V": -387.3, "PBE0-D3(BJ)": -383.5, "r²SCAN-D4": -388.1, "LC-ωPBE-D3(BJ)": -384.7, "ωB97M-V in C-PCM": -379.6}, "energy_without_thermal_terms_by_ωB97M-V_kJ_per_mol": -464.3, "centre": "Si10", "centre's_charge": 0.74, "centre's_neighbours": [{"atoms": "Si10–H11", "group": "H(O), which leaves", "length_ang": 2.319, "bond_order": 0, "charge": 0.38}, {"atoms": "Si10–Si4", "group": "SiH(Si)(Si)", "length_ang": 2.354, "bond_order": 0.94, "charge": -0.03}, {"atoms": "Si10–Si8", "group": "SiH(Si)(Si)", "length_ang": 2.353, "bond_order": 0.94, "charge": -0.01}, {"atoms": "Si10–O13", "group": "OH", "length_ang": 1.66, "bond_order": 0.77, "charge": -0.9, "hydrogen_bonds_accepted": 1}, {"atoms": "Si10–H32", "group": "H", "length_ang": 1.489, "bond_order": 0.92, "charge": -0.14}]}], "barrier": {"at_25_C_kJ_per_mol": {"ωB97M-V": 143.4, "PBE0-D3(BJ)": 123.7, "r²SCAN-D4": 88.6, "LC-ωPBE-D3(BJ)": 169.9, "ωB97M-V in C-PCM": 132.9}, "range_over_the_methods_kJ_per_mol": 81.3, "that_range_as_percent_of_ωB97M-V's_barrier": 57, "by_ωB97M-V_it_runs": "from the separate reactants to saddle 2", "its_parts_by_ωB97M-V_kJ_per_mol": {"energy_in_a_vacuum": -8.0, "the_continuum": 81.9, "zero_point_energy": 0.6, "thermal_enthalpy": -6.4, "minus_T_times_entropy": 75.3}, "the_same_rise_by_the_structures'_B3LYP-D4_kJ_per_mol": 131.4}, "rates": [{"celsius": 25, "barrier_by_ωB97M-V_kJ_per_mol": 143.4, "log10_of_the_rate_per_second_with_1_mol_per_L_of_etchant_with_its_parts_together": {"ωB97M-V": -12.3, "PBE0-D3(BJ)": -8.9, "r²SCAN-D4": -2.7, "LC-ωPBE-D3(BJ)": -17.0, "ωB97M-V in C-PCM": -10.5}}, {"celsius": 80, "barrier_by_ωB97M-V_kJ_per_mol": 156.9, "log10_of_the_rate_per_second_with_1_mol_per_L_of_etchant_with_its_parts_together": {"ωB97M-V": -10.3, "PBE0-D3(BJ)": -7.4, "r²SCAN-D4": -2.2, "LC-ωPBE-D3(BJ)": -14.3, "ωB97M-V in C-PCM": -8.8}}], "net_reaction": {"about": "That bond's reaction with the neutral reagent, between separate molecules in the continuum with no explicit water, each at 1 mol/L but for water, which is pure. The path's own products may differ from these, as by taking up water. Against eight measured equilibria, ωB97M-V's net reactions are 28 kJ/mol (109%) too favourable for the four in which HF replaces a borate's OH, and 6 (47%) off on average for the rest.", "smiles": "OO + [SiH2]1[SiH]2[SiH2][SiH]3[SiH2][SiH]1[SiH2][SiH]([SiH2]2)[SiH2]3 >> O + O[SiH]1[SiH]2[SiH2][SiH]3[SiH2][SiH]([SiH2]2)[SiH2][SiH]1[SiH2]3", "free_energy_at_25_C_kJ_per_mol": {"ωB97M-V": -401.6, "PBE0-D3(BJ)": -395.0, "r²SCAN-D4": -397.4, "LC-ωPBE-D3(BJ)": -402.0, "CCSD(T)": -411.4, "ωB97M-V in C-PCM": -399.1}, "energy_without_thermal_terms_by_ωB97M-V_kJ_per_mol": -419.6}, "other_saddles_or_held_points": {"about": "These are the structures' own B3LYP-D4 energies, with no thermal terms, above the reactants' complex. None is on the paths above.", "list": [{"between": ["the reactants' complex", "an adduct"], "is_a_saddle": true, "energy_kJ_per_mol": 36.9, "changing_bonds_ang": ["Si–F 2.21"]}, {"between": ["the reactants' complex", "the products' complex"], "is_a_saddle": true, "energy_kJ_per_mol": 110.1, "changing_bonds_ang": ["Si–H 1.63", "Si–O 2.87", "O–O 1.82"]}, {"between": ["the products' complex", "an adduct"], "is_a_saddle": true, "energy_kJ_per_mol": 112.9, "changing_bonds_ang": ["Si–H 1.58", "H–O 1.50", "O–O 1.74"]}]}, "starts_in_the_search": 7661, "series": ["Si–H on cages cut from silicon, in which what changes is the site", "SiH–H on an edge of a ten-atom cage cut from silicon and capped with H, as on a (100) face with each etchant"], "structures_ang": {"the separate cluster": ["Si 2.608 -0.470 -0.555", "Si 1.339 -1.629 1.045", "Si -0.480 -2.666 -0.016", "Si -1.821 -1.046 -1.058", "Si -0.543 0.114 -2.649", "Si 1.279 1.159 -1.601", "Si 0.479 2.664 0.014", "Si -0.793 1.516 1.619", "Si 0.545 -0.113 2.651", "Si -2.605 0.468 0.556", "H 3.126 -1.426 -1.574", "H 3.776 0.179 0.103", "H 2.189 -2.660 1.708", "H -1.287 -3.418 0.986", "H 0.016 -3.638 -1.030", "H -2.979 -1.706 -1.727", "H -0.052 -0.833 -3.688", "H -1.392 1.138 -3.322", "H 2.089 1.896 -2.615", "H -0.364 3.701 -0.643", "H 1.624 3.352 0.674", "H -1.299 2.478 2.642", "H -0.253 -0.840 3.678", "H 1.694 0.539 3.339", "H -3.433 -0.253 1.562", "H -3.466 1.494 -0.097"], "the reactants' complex": ["Si 2.019 0.595 -3.895", "Si 2.181 -0.683 -1.932", "Si 0.201 -1.911 -1.652", "Si -1.630 -0.450 -1.493", "Si -1.770 0.823 -3.459", "Si 0.200 2.069 -3.736", "Si 0.499 3.478 -1.882", "Si 0.647 2.205 0.085", "Si 2.489 0.763 -0.110", "Si -1.351 0.999 0.331", "H -2.492 1.958 0.371", "O 0.885 -2.796 3.752", "O 0.830 -2.178 2.447", "F -0.400 -1.109 5.178", "O -1.729 -2.876 1.978", "O 0.976 0.531 3.633", "O -2.636 -1.186 3.910", "H 3.277 1.366 -4.098", "H 1.839 -0.302 -5.071", "H 3.341 -1.615 -2.037", "H 0.010 -2.816 -2.821", "H 0.292 -2.756 -0.432", "H -2.883 -1.242 -1.315", "H -1.968 -0.073 -4.633", "H -2.942 1.740 -3.382", "H 0.106 2.888 -4.980", "H -0.645 4.428 -1.786", "H 1.742 4.281 -2.062", "H 0.839 3.116 1.250", "H 3.722 1.572 -0.324", "H 2.674 -0.024 1.139", "H -1.356 0.233 1.603", "H -1.782 -1.118 4.433", "H -0.088 -2.421 2.140", "H -2.138 -2.664 1.126", "H -2.147 -2.257 2.634", "H 0.444 0.035 4.304", "H 1.102 -0.149 2.947", "H -2.748 -0.316 3.500", "H 0.391 -2.139 4.340"], "saddle 1": ["Si -1.400 -3.515 -2.521", "Si -2.156 -1.295 -2.619", "Si -0.296 0.132 -2.654", "Si 1.054 -0.159 -0.756", "Si 1.712 -2.409 -0.620", "Si -0.140 -3.845 -0.569", "Si -1.438 -3.280 1.300", "Si -1.986 -1.001 1.178", "Si -3.391 -0.796 -0.690", "Si -0.064 0.478 1.214", "H 0.456 0.009 2.524", "O 1.672 1.857 1.412", "O 1.600 2.591 2.665", "F 0.558 5.295 -0.064", "O 3.819 0.292 1.916", "O -0.402 4.428 2.260", "O 2.128 3.569 -0.310", "H -0.572 -3.824 -3.722", "H -2.564 -4.446 -2.533", "H -2.969 -1.099 -3.856", "H 0.522 -0.133 -3.873", "H -0.755 1.549 -2.733", "H 2.296 0.633 -0.989", "H 2.537 -2.606 0.608", "H 2.578 -2.740 -1.788", "H 0.320 -5.265 -0.506", "H -2.641 -4.162 1.352", "H -0.642 -3.565 2.530", "H -2.849 -0.722 2.375", "H -3.911 0.598 -0.813", "H -4.581 -1.693 -0.614", "H -0.835 1.748 1.226", "H 1.943 2.813 0.444", "H 0.853 3.229 2.517", "H 3.485 -0.617 1.892", "H 3.025 0.856 1.715", "H -0.125 4.800 1.386", "H -1.205 3.919 2.070", "H 3.023 3.911 -0.160", "H 1.342 4.466 -0.192"], "intermediate 1": ["Si -3.727 -2.997 0.512", "Si -3.562 -0.798 1.314", "Si -3.708 0.694 -0.488", "Si -1.858 0.338 -1.890", "Si -2.247 -1.788 -2.811", "Si -2.067 -3.381 -1.101", "Si 0.027 -3.087 -0.089", "Si 0.295 -0.916 0.766", "Si -1.449 -0.516 2.289", "Si 0.388 0.754 -0.892", "H -0.025 2.153 -0.551", "O 3.158 0.459 -0.474", "O 2.079 1.410 -0.247", "F 5.271 3.702 0.012", "O 2.259 2.151 2.380", "O 4.815 1.397 1.524", "O 3.132 3.635 -1.083", "H -3.585 -3.968 1.636", "H -5.075 -3.216 -0.087", "H -4.629 -0.560 2.332", "H -3.699 2.082 0.067", "H -5.032 0.525 -1.159", "H -2.076 1.287 -3.040", "H -1.224 -2.118 -3.849", "H -3.576 -1.932 -3.478", "H -2.189 -4.777 -1.618", "H 1.103 -3.379 -1.080", "H 0.190 -4.069 1.023", "H 1.539 -0.953 1.596", "H -1.335 0.870 2.832", "H -1.306 -1.442 3.451", "H 1.038 0.419 -2.194", "H 4.363 3.681 -0.480", "H 4.025 1.681 2.036", "H 2.083 1.863 1.448", "H 1.794 1.508 2.935", "H 3.229 3.587 -2.047", "H 5.109 2.212 1.070", "H 3.799 0.716 0.239", "H 2.673 2.775 -0.803"], "saddle 2": ["Si -3.763 -2.593 -0.910", "Si -3.088 -1.240 0.885", "Si -3.264 1.010 0.242", "Si -1.816 1.418 -1.561", "Si -2.628 0.142 -3.358", "Si -2.454 -2.128 -2.801", "Si -0.206 -2.536 -2.282", "Si 0.517 -1.233 -0.468", "Si -0.844 -1.713 1.383", "Si 0.499 1.085 -0.882", "H 0.197 2.115 0.255", "O 3.409 0.961 -0.057", "O 1.871 1.578 0.193", "F 4.719 2.770 0.688", "O 3.513 -0.675 2.076", "O 1.925 1.348 2.991", "O 4.064 3.104 3.222", "H -3.631 -4.033 -0.546", "H -5.201 -2.344 -1.217", "H -3.947 -1.529 2.071", "H -2.895 1.867 1.406", "H -4.688 1.314 -0.082", "H -2.018 2.859 -1.929", "H -1.822 0.389 -4.589", "H -4.044 0.474 -3.695", "H -2.883 -3.000 -3.935", "H 0.638 -2.253 -3.479", "H -0.017 -3.977 -1.946", "H 1.895 -1.706 -0.132", "H -0.408 -0.903 2.556", "H -0.710 -3.148 1.765", "H 1.136 1.445 -2.185", "H 4.048 1.845 0.297", "H 1.740 1.478 2.034", "H 2.911 -0.065 2.573", "H 3.001 -1.487 1.941", "H 3.816 4.032 3.352", "H 2.636 2.007 3.174", "H 3.453 0.281 0.678", "H 4.338 3.039 2.270"], "the products' complex": ["Si -1.639 -2.552 -2.570", "Si -1.884 -0.422 -1.610", "Si -1.989 -0.701 0.718", "Si 0.022 -1.625 1.499", "Si 0.270 -3.747 0.524", "Si 0.348 -3.547 -1.812", "Si 2.183 -2.201 -2.384", "Si 1.938 -0.064 -1.440", "Si -0.041 0.855 -2.303", "Si 1.851 -0.270 0.903", "H 1.067 1.839 1.466", "O 1.438 4.347 -0.388", "O 1.817 1.199 1.677", "F -0.057 2.847 1.212", "O -2.340 3.319 -0.070", "O -1.281 2.476 3.516", "O 1.058 1.191 4.424", "H -1.608 -2.438 -4.055", "H -2.797 -3.416 -2.205", "H -3.145 0.202 -2.106", "H -2.280 0.585 1.404", "H -3.109 -1.636 1.023", "H -0.040 -1.770 2.984", "H 1.520 -4.392 1.014", "H -0.874 -4.617 0.918", "H 0.503 -4.897 -2.429", "H 2.281 -2.082 -3.866", "H 3.438 -2.838 -1.897", "H 3.100 0.786 -1.835", "H -0.190 2.279 -1.902", "H 0.018 0.815 -3.793", "H 3.103 -0.931 1.366", "H 0.870 3.796 0.205", "H -0.858 2.639 2.633", "H -1.480 3.113 0.372", "H -2.146 3.265 -1.017", "H 0.192 1.616 4.233", "H -1.973 1.823 3.336", "H 1.248 4.015 -1.277", "H 1.465 1.136 3.535"]}, "run_times": ["search by a learned potential (OrbMol-v2) plus a model of solvation (40 atoms): 1,052 s on 32 vCPUs (AMD EPYC).", "convergence of saddles, with the descents to their ends, by B3LYP-D4 in C-PCM water, in PySCF, 5 runs (40 atoms): 1,476 to 7,832 s each on 32 vCPUs (AMD EPYC, Intel Xeon).", "relaxation of the lowest candidates by B3LYP-D4 in C-PCM water, in PySCF, 3 runs (40 atoms): 1,365 to 1,900 s each on 32 vCPUs (AMD EPYC).", "vibrations by B3LYP-D4 in C-PCM water, in PySCF, 12 runs (26 to 40 atoms): 543 to 4,223 s each on 32 vCPUs (AMD EPYC, Intel Xeon).", "def2-TZVPD single points in PySCF, in four functionals in SMD water, and in ωB97M-V also in C-PCM and a vacuum, 7 runs (40 atoms): 941 to 2,226 s each on 16 vCPUs (AMD EPYC, Intel Xeon).", "search by a learned potential (OrbMol-v2) plus a model of solvation, 3 runs (14 to 27 atoms): 37 to 355 s each on 16 vCPUs (AMD EPYC).", "relaxation of the lowest candidates by B3LYP-D4 in C-PCM water, in PySCF, 2 runs (26 to 27 atoms): 52 to 231 s each on 16 vCPUs (AMD EPYC).", "relaxation of the lowest candidates by B3LYP-D4 in C-PCM water, in PySCF, 3 runs (3 to 14 atoms): 17 to 152 s each on 4 vCPUs (AMD EPYC).", "vibrations by B3LYP-D4 in C-PCM water, in PySCF, 3 runs (3 to 14 atoms): 7 to 247 s each on 4 vCPUs (AMD EPYC).", "search by a learned potential (OrbMol-v2) plus a model of solvation, 2 runs (3 to 4 atoms): 10 to 60 s each on 4 vCPUs (AMD EPYC).", "def2-TZVPD single points in PySCF, in four functionals in SMD water, and in ωB97M-V also in C-PCM and a vacuum, 4 runs (3 to 26 atoms): 18 to 874 s each on 4 vCPUs (AMD EPYC).", "def2-TZVPD single points in PySCF, in four functionals in SMD water, and in ωB97M-V also in C-PCM and a vacuum (27 atoms): 688 s on 8 vCPUs (AMD EPYC)."]}